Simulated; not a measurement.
{"formula": "Rb2Mn(SO4)2·6H2O", "space_group": "P2_1/c", "property": "surface energy and band edges", "of": {"face": "(0 0 1)", "termination": "H, with half a plane of O at 0.20 Å, half a plane of H at 0.84 Å, OH2 at 1.09 Å, half a plane of O at 1.53 Å and Rb at 1.88 Å beneath it as cut"}, "method": {"name": "r²SCAN+U (U = 1.7 eV on Mn) on a slab", "program": "dft"}, "notes": ["The cut isn't flat, but goes round some atoms.", "With a U, the d or f electrons at a face may have several states, and no other was sought.", "The slab is bare and stoichiometric. A learned potential (PET-OMat) chose its cut and starting positions, from which r²SCAN+U relaxed it.", "The remaining notes are on the crystal's structure and ground state.", "In our tests on oxides of divalent Mn or Ni, the gap in r²SCAN with a U was mostly too narrow, by up to 1.8 eV.", "r²SCAN+U can choose the wrong magnetic order, or give one to a crystal that really has none."], "caution": "Some of these results are doubtful; see the notes after them.", "structure": {"cell": {"a": 6.265, "b": 12.537, "c": 9.226, "beta": 105.67}, "sites": [["Rb", "4e", 0.3472, 0.1507, 0.6337], ["Mn", "2a", 0, 0, 0], ["H", "4e", 0.0168, 0.6913, 0.6542], ["H", "4e", 0.0781, 0.6024, 0.7788], ["H", "4e", 0.0921, 0.1285, 0.2515], ["H", "4e", 0.3227, 0.0961, 0.2233], ["H", "4e", 0.3316, 0.6478, 0.5242], ["H", "4e", 0.349, 0.5649, 0.4015], ["S", "4e", 0.272, 0.6363, 0.0948], ["O", "4e", 0.0172, 0.1177, 0.823], ["O", "4e", 0.0594, 0.6745, 0.1192], ["O", "4e", 0.1683, 0.1157, 0.1735], ["O", "4e", 0.2298, 0.572, 0.9559], ["O", "4e", 0.3086, 0.572, 0.4966], ["O", "4e", 0.3918, 0.5689, 0.224], ["O", "4e", 0.4148, 0.7291, 0.0852]], "relaxed_in": "r²SCAN+U (U = 1.7 eV on Mn)", "starting_structure": "a measured one from the Crystallography Open Database", "slab": {"atoms": 124, "thickness_A": 17.8, "surface_cell": {"a": 6.26, "b": 12.54, "gamma": 90.0}}}, "values": {"surface_energy_J_per_m2": null, "ionisation_energy_eV": null, "electron_affinity_eV": null}, "ground_state": {"method": "r²SCAN+U", "program": "dft", "energy_above_hull_meV_per_atom": 0, "magnetic_order": "ferromagnetic", "kind_of_order_is_decided_in_this_method": false}, "notes_on_the_results": {"notes": ["More than 3.5 Å below the face, neighbouring atoms move 0.6 Å against each other as the slab relaxes, so it may no longer be a piece of this crystal. So its figures are unreliable, and none is given as a value.", "The cut breaks 2.5 Mn–O (2.22 Å) and 2.5 Rb–O (3.02 Å) bonds per nm², besides 2.5 Rb–O (3.64 Å) contacts and 10.2 H···O (1.73 to 1.81 Å) hydrogen bonds, for the two new faces together.", "The remaining notes are on the crystal's structure and ground state.", "The magnetic order is undecided, since the lowest states are too close to rank with confidence.", "The gap depends on the order: in r²SCAN+U and on the same k-points, another state, with opposed spins and no net moment, has a gap that is 0.07 eV wider."], "on_the_method": {"known_error": "None applies, since it gives no value."}}, "run_times": {"this_property": ["The learned potential PET-OMat, first guess at the structure, which DFT may not use (62 atoms): 24 s on 4 vCPUs (AMD EPYC).", "The learned potential PET-OMat, screening and relaxations of candidate slabs, 5 runs: from 14 s (at most 96 atoms) to 33 min (at most 200 atoms, 13 faces) on 16 vCPUs (AMD EPYC), summing to 52 min.", "r²SCAN+U relaxation in a fixed cell, 7 runs (spin-polarised, cell with vacuum): from 77 s (62 atoms, 6 k-points, 9 steps) to 11 min (310 atoms, 4 k-points, 7 steps) on 16 vCPUs, summing to 37 min.", "r²SCAN+U single point, 13 runs (spin-polarised): from 24 s (62 atoms, 4 k-points, cell with vacuum) to 6.3 min (310 atoms, 4 k-points, cell with vacuum) on 16 vCPUs (Intel Xeon), summing to 28 min.", "r²SCAN+U single point with band energies, 5 runs (spin-polarised): from 19 s (62 atoms, 12 k-points, bands at 1 k-point) to 18 min (310 atoms, 4 k-points, bands at 12 k-points, cell with vacuum) on 16 vCPUs (Intel Xeon), summing to 34 min.", "HSE06 single point with band energies (62 atoms, 12 k-points, bands at 1 k-point, spin-polarised): 59 s on 32 vCPUs (Intel Xeon).", "HSE06 single point, 3 runs (spin-polarised, cell with vacuum): from 93 s (62 atoms, 4 k-points) to 5.4 min (186 atoms, 1 k-point) on 16 vCPUs (Intel Xeon), summing to 10 min.", "Together these used 44 vCPU-hours.", "These runs were for 4 cuts of its faces together."]}}